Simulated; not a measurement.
{"formula": "C16H17N3O4", "space_group": "P-1", "property": "point defect", "of": {"defect": "Cl on O's site", "site": ["O", "2i", 0.469, 0.3896, 0.6815]}, "method": {"name": "r²SCAN+rVV10 supercell at one k-point, searched from several starting structures in PBEsol, relaxed in VASP, given its energies by single points in our DFT code, corrected for its size, and set against HSE06's band edges", "program": "VASP 6.6.1 for the supercells' structures, with our DFT code for their energies, our DFT code for the band edges and the permittivity, and pydefect 0.10.1 for the correction", "known_error": "Twenty donors' levels were 0.15 eV from measured ones on average, but the seven deeper than 0.1 eV were 0.4 off and the worst 1.4; formation energies were 0.5 eV off for Schottky and Frenkel pairs, nearly all in halides, and a like calculation of neutral oxygen vacancies was 0.8 eV off. All those tests but the oxygen vacancies' had VASP's energies for the supercells, and not our DFT code's. The cells weren't relaxed again in our DFT code, which would usually change the energies only slightly."}, "caution": "Some of these results are doubtful; see the notes after them.", "structure": {"cell": {"a": 6.433, "b": 10.534, "c": 11.297, "alpha": 75.4, "beta": 85.52, "gamma": 75.97}, "sites": [["C", "2i", 0.0132, 0.2473, 0.4899], ["C", "2i", 0.0337, 0.4007, 0.1616], ["C", "2i", 0.0885, 0.3145, 0.5696], ["C", "2i", 0.0944, 0.0823, 0.3674], ["C", "2i", 0.0974, 0.746, 0.9798], ["C", "2i", 0.1161, 0.2192, 0.0563], ["C", "2i", 0.1223, 0.8887, 0.6577], ["C", "2i", 0.1196, 0.4701, 0.2389], ["C", "2i", 0.1609, 0.1511, 0.4412], ["C", "2i", 0.1796, 0.5669, 0.874], ["C", "2i", 0.1792, 0.2948, 0.1254], ["C", "2i", 0.2042, 0.7223, 0.5407], ["C", "2i", 0.2434, 0.6402, 0.9453], ["C", "2i", 0.2708, 0.0999, 0.0268], ["C", "2i", 0.2718, 0.7893, 0.6151], ["C", "2i", 0.4533, 0.7391, 0.2387], ["H", "2i", 0.1481, 0.8037, 0.0347], ["H", "2i", 0.1904, 0.4396, 0.7034], ["H", "2i", 0.2068, 0.0062, 0.3312], ["H", "2i", 0.2611, 0.3009, 0.5771], ["H", "2i", 0.2489, 0.0908, 0.9347], ["H", "2i", 0.246, 0.0073, 0.0907], ["H", "2i", 0.2968, 0.4858, 0.8474], ["H", "2i", 0.329, 0.1282, 0.4634], ["H", "2i", 0.3172, 0.6453, 0.5057], ["H", "2i", 0.3432, 0.2694, 0.1556], ["H", "2i", 0.2863, 0.7812, 0.2609], ["H", "2i", 0.4087, 0.6144, 0.9734], ["H", "2i", 0.4356, 0.1047, 0.0366], ["H", "2i", 0.4368, 0.7637, 0.643], ["H", "2i", 0.4653, 0.7331, 0.1428], ["H", "2i", 0.4484, 0.1933, 0.7508], ["H", "2i", 0.4363, 0.5525, 0.3098], ["O", "2i", 0.0635, 0.0492, 0.7701], ["O", "2i", 0.3143, 0.4524, 0.2514], ["O", "2i", 0.3919, 0.9519, 0.7352], ["O", "2i", 0.469, 0.3896, 0.6815], ["N", "2i", 0.0266, 0.4481, 0.7019], ["N", "2i", 0.0491, 0.6122, 0.3716], ["N", "2i", 0.197, 0.9674, 0.7265]], "relaxed_in": "r²SCAN+rVV10", "starting_structure": "a measured one from the Crystallography Open Database"}, "values": {"host_band_gap_eV": 2.6, "stable_charges": [1, 0], "further_charges_may_be_stable": true, "transition_levels": [{"charges": "+1/0", "above_valence_band_eV": null, "below_conduction_band_eV": null}], "formation_energy_with_fermi_level_at_valence_band_top_eV": {"+1": 0.19, "0": null}, "formation_energy_with_fermi_level_in_mid_gap_eV": 1.49, "growth_for_these_energies": {"chemical_potentials_from_elements_at_0_K_eV": {"Cl": -2.39, "O": -2.56}, "in_equilibrium_with": ["the phases into which the crystal would decompose, in its place", "elemental C", "solid H₂O from the Materials Project", "solid NH₃·H₂O", "solid CH₄ from the Materials Project", "solid NH₄Cl from the Materials Project"]}}, "ground_state": {"method": "r²SCAN+rVV10", "program": "our DFT code", "energy_above_hull_meV_per_atom": 289, "magnetic_order": "none"}, "notes_on_the_results": {"notes": ["Charges from +1 to −1 were calculated, in a supercell of 160 atoms whose images lie 10.9 Å apart. There, at one mean-value k-point, away from Γ, VASP relaxed eleven defect structures with PBEsol, and then, with r²SCAN+rVV10, the best at each charge that the defect held. A relaxation stops, often at its first step in the second functional, once it is predicted to gain under 4 meV more in the first or 8 meV in the second, and that gain is counted. One that runs out of steps may have up to 50 meV left. The size correction (after Kumagai and Oba) uses a static permittivity of 2.8 to 5.5 by axis. Of three sites it is on the one that is lowest at a charge of +1, by 0.55 and 0.65 eV in PBEsol. Its other charges were started only there, and on another site its levels may differ. Of the four sites that O has, only three were calculated.", "Aligned by the mean electrostatic potential, HSE06's valence-band top lies 0.31 eV below r²SCAN+rVV10's, and its conduction-band bottom 0.38 eV above r²SCAN+rVV10's, whose gap is 1.91 eV with the supercell's settings. Unless it is said below, a deep level stays put while those edges move, so its depth changes by that edge's shift.", "The formation energies and levels are from single points in our DFT code with r²SCAN+rVV10, at the same k-point, on the structures that VASP relaxed: the perfect cell's and the defect's at a charge of +1. The elements' energies are our DFT code's too, as the chemical potentials are. The structures, the spins, the orbitals that decide which states count and the band masses are VASP's. So are r²SCAN's own gap and band edges above.", "The level (+1/0) isn't settled: at a charge of 0, no state was found that holds its electron, but with a calculated band mass of 3.6 free-electron masses that would be bound too tightly for a hydrogen-like model. It isn't known whether the defect can turn negative.", "At a charge of +1, it has 1 C at 1.79 Å and 2 H at 2.16 Å, where O had 2 H at 0.99 to 1.76 Å and 1 C at 1.42 Å, and lies 0.4 Å off the site, and one H atom has moved 1.2 Å away from the defect's site.", "By these energies the crystal can't form from H₂, N₂ and O₂ at 1000 K and 1 bar (−0.71 eV for H, −1.03 eV for N and −1.10 eV for O), so, of the growths that its competing phases allow, the one that needs the least of those gases is taken, whether or not it is the best. These energies put the crystal 289 meV per atom above its competing phases of other formulas, so it is taken as level with them, which narrows the chemical potentials' range or fixes them.", "At a charge of −1 the extra electrons spread widely from each of the search's usual starting structures that settled in PBEsol, whose conduction band lies too low. So three distorted starting structures were relaxed again at a k-point where that band lies 0.05 eV higher. None gave a settled structure with those electrons localised in the gap. A DX centre isn't ruled out.", "These further numbers aren't settled. With a calculated band mass of 3.6 free-electron masses, a hydrogen-like model would bind the electron at a charge of 0 by roughly 3.5 eV, though it doesn't hold for so tight an orbit.", "These numbers aren't settled, and are only for information. With the Fermi level at the valence-band top, the formation energy came out at 2.54 eV or less at a charge of 0. A bound isn't a run's energy, but that of the next charge with a weakly bound carrier added.", "No growth is in equilibrium with so unstable a crystal. Its own atoms' chemical potentials are on average 0.29 eV higher than those that are used, and one element's may be many times that, which would shift the formation energies, but not the levels.", "Only the nearest neighbours are listed, so longer bonds may be left out. HSE06 often makes so wide a gap too narrow, by a few tenths of an eV or, in the widest, by over 2 eV, so levels may lie further from one edge or both than is given, and one just inside the true gap may be missed. The edges' error also passes into the formation energies of charged states, and of those with a shallow or localised carrier.", "The remaining notes are on the crystal's structure and ground state.", "Its volume ends 9% smaller than in the measured structure from which it began. The calculation leaves out thermal and zero-point expansion.", "In our tests on crystals of molecules, so narrow a gap in r²SCAN+rVV10 was typically 25 to 40% narrower than HSE06's, which may itself be too narrow."]}, "run_times": {"this_property": ["Our DFT code, r²SCAN single point, 2 runs (80 atoms): 12 s (16 k-points) and 54 s (72 k-points) on 16 vCPUs (Intel Xeon).", "Our DFT code, r²SCAN single point with band energies, 4 runs (80 atoms): from 9 s (16 k-points, bands at 15 k-points) to 22 s (16 k-points, bands at 89 k-points) on 16 vCPUs (AMD EPYC), summing to 61 s.", "Our DFT code, HSE06 single point with band energies (80 atoms, 12 k-points, bands at 2 k-points): 3.6 min on 32 vCPUs (Intel Xeon).", "Our DFT code, r²SCAN DFPT Γ-point phonons, permittivity and Born charges with their ground state (80 atoms, 24 k-points, further k-points of its own for the field's response): 4.1 min on 16 vCPUs (AMD EPYC).", "pydefect, finite-size charge corrections, 10 runs: 2 to 3 s each on 4 vCPUs (AMD EPYC), summing to 28 s.", "Our DFT code, r²SCAN+rVV10 single point, 2 runs (160 atoms, 1 k-point): 44 s (charged cell) and 2.0 min on 4 vCPUs (Intel Xeon).", "Our DFT code, r²SCAN+rVV10 single point with band energies (80 atoms, 40 k-points, bands at 4 k-points): 63 s on 16 vCPUs (Intel Xeon).", "Its runs, timed or not, include those on the perfect crystal, and any on an element, but not those behind its hull of competing phases."]}}